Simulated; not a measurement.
{"formula": "BaGeTeO6", "space_group": "P312", "property": "point defect", "of": {"defect": "interstitial O"}, "method": {"name": "HSE06 supercell at one k-point, with the atoms held where r²SCAN left them after a search in PBEsol, and corrected for its size", "program": "VASP 6.6.1, with our DFT code for the band gap and the permittivities, and pydefect 0.10.1 for the correction"}, "notes": ["Charges from +2 to −2 were calculated, in a supercell of 72 atoms whose images lie 10.2 Å apart. There, at one mean-value k-point, away from Γ, VASP relaxed 20 defect structures with PBEsol, and then, with r²SCAN, the best at each charge that the defect held. A relaxation stops, often at its first step in the second functional, once it is predicted to gain under 4 meV more in the first or 8 meV in the second, and that gain is counted. One that runs out of steps may have up to 50 meV left. The size correction (after Kumagai and Oba) uses a static permittivity of 7.8 to 10.6 by axis.", "Each charge's spin was chosen at a k-point that splits degenerate levels, and in PBEsol unless another came close there, so a higher one may be the true one. Only its likeliest places were calculated, so a lower one may have been missed. Only the nearest neighbours are listed, so longer bonds may be left out.", "The remaining notes are on the crystal's structure and ground state.", "The gap in r²SCAN is typically 20 to 30% too narrow, by our tests."], "caution": "Some of these results are doubtful; see the notes after them.", "values": {"host_band_gap_eV": 5.03, "stable_charges": [2, 1, 0, -1], "transition_levels": [{"charges": "+2/+1", "above_valence_band_eV": 0.78, "below_conduction_band_eV": 4.24}, {"charges": "+1/0", "above_valence_band_eV": 1.84, "below_conduction_band_eV": 3.18}, {"charges": "0/-1", "above_valence_band_eV": 3.78, "below_conduction_band_eV": 1.24}]}, "structure": {"cell": {"a": 5.11, "c": 5.848}, "sites": [["Ba", "1a", 0, 0, 0], ["Ge", "1d", "1/3", "2/3", 0.5], ["Te", "1f", "2/3", "1/3", 0.5], ["O", "6l", 0.0039, 0.3885, 0.6856]], "relaxed_in": "r²SCAN", "starting_structure": "a calculated one, made by putting other elements into a structure from the Materials Project or the Crystallography Open Database and relaxing it with the learned potential PET-OMat"}, "ground_state": {"method": "r²SCAN", "program": "our DFT code", "energy_above_hull_meV_per_atom": 0, "magnetic_order": "none"}, "notes_on_the_results": {"notes": ["VASP then ran HSE06 on five of the defect's structures and on the perfect cell, with the atoms held. Those are the states that were stable in r²SCAN or might become so, and the hybrid hasn't tested any other charge. The valence-band top is the perfect cell's highest level, moved by r²SCAN's step from its k-point to the true top, and the gap of 5.0 eV is HSE06's by our DFT code. These values leave out spin–orbit coupling, which hardly changes the ground state's gap.", "As the Fermi level rises through the gap, the defect's charge goes from +2 to +1, then 0, then −1. (+2/+1) lies 0.78 eV above the valence-band top and 4.24 eV below the conduction-band bottom. (+1/0) lies 1.84 eV above the valence-band top and 3.18 eV below the conduction-band bottom. (0/−1) lies 3.78 eV above the valence-band top and 1.24 eV below the conduction-band bottom.", "Counting from the valence-band top, the study from r²SCAN's energies, in the same gap, has (+2/+1) at 0.88 eV; (+1/0) at 1.80 eV; (0/−1) at 3.68 eV.", "At a charge of −1, with one unpaired electron and 88% of the atoms' spin on one O, it has 6 O at 2.62 Å, 3 Ba at 2.71 Å and 2 Te at 3.11 Å. At a charge of 0, it has 1 O at 1.48 Å. At a charge of +1, with one unpaired electron and 95% of the atoms' spin on two O, it has 1 O at 1.34 Å. At a charge of +2, with two unpaired electrons and 90% of the atoms' spin on two O, it has 1 O at 1.25 Å.", "At a charge of +2, HSE06 leaves a force of 2.5 eV/Å, net of any in the perfect cell, on an atom, so that state might gain up to some tenths of an eV by relaxing.", "In the study in r²SCAN, the last hole at a charge of +2 is bound hardly more deeply, if at all, than one that traps itself in the perfect crystal, which gains 0.95 eV with its self-interaction avoided. So it may belong or pass to the host, and that charge may not be stable. HSE06 often makes so wide a gap too narrow, by a few tenths of an eV or, in the widest, by over 2 eV, so levels may lie further from one edge or both than is given, and one just inside the true gap may be missed.", "Another form of this crystal is 3 meV per atom lower, so this one may be unstable to a distortion that this supercell can't hold."], "on_the_method": {"known_error": "This sort of defect wasn't checked systematically, but donors' levels deeper than 0.1 eV were 0.3 eV from measured ones on average, and anion vacancies' 0.5 eV."}}, "run_times": {"this_property": ["Our DFT code, r²SCAN single point (9 atoms, 81 k-points): 8 s on 4 vCPUs (Intel Xeon).", "Our DFT code, HSE06 single point with band energies (9 atoms, 4×4×4 k-mesh, bands at 1 k-point): 23 s on 16 vCPUs (AMD EPYC).", "Our DFT code, r²SCAN single point with band energies (9 atoms, 180 k-points, bands at 4 k-points): 15 s on 4 vCPUs (AMD EPYC).", "Our DFT code, r²SCAN DFPT Γ-point phonons, permittivity and Born charges with their ground state (9 atoms, 81 k-points, further k-points of its own for the field's response): 20 s on 16 vCPUs (AMD EPYC).", "pydefect, finite-size charge corrections, 21 runs: 2 to 3 s each on 4 vCPUs, summing to 44 s.", "Its runs, timed or not, include those on the perfect crystal, and the semilocal search for the defect's structures."]}}